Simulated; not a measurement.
{"compound": "Sn(C6H10NS2)2(C4H9)2", "formula": "C20H38N2S4Sn", "g_per_mol": 553.5, "ligands_with_charges_guessed_from_their_bond_lengths": {"C6H10NS2": "S=C([S-])N1CCCCC1, bound by 1 S", "C4H9": "[CH2-]CCC, bound by 1 C"}, "crystal": "The start is a measured structure (at 100 K, Khan et al., 2015, doi:10.1039/C5NJ01919B; COD 7055128). As it's used here, it's in C2/c and is made of molecules, with 2 C20H38N2S4Sn in a primitive cell.", "method": "Plane-wave PAW DFT in VASP 6.6.1, at 520 eV, without spin–orbit coupling. rev-vdW-DF2 relaxed the crystal, with its cell and in its starting symmetry unless a mode at Γ proved clearly unstable, and the free molecule. r²SCAN-D4, r²SCAN+rVV10 and, in all but the dearest crystals, PBE0-D4 are single points on those structures. The compound is taken to stay this crystal and to evaporate whole: melting, other crystal forms, the loss of a ligand and decomposition weren't calculated, so a value doesn't show that it can be sublimed. Each molecule is in a cube that keeps it over 9 Å from its images, with a dipole correction. The crystal's k-mesh is 3×2×1 for its energies, in a primitive cell of 6.7×10.5×19.7 Å, and repeats over at least 10.5 Å for its relaxation. PBE0's exact exchange is cut off at 7 Å in both phases. No larger or smaller molecule was tried in the vapour. Its vibrations weren't calculated, so it has no vapour pressure, and the crystal's stability is untested.", "known_errors": ["In a check against measurements, rev-vdW-DF2 met our marks for enthalpies and temperatures, but missed our mark for changes between like compounds. They're mostly halides, carbonyls, cyclopentadienyls and β-diketonates, with no amide or alkoxide. Some vibrations, single points and gases' shapes were redone after its first scores.", "On 69 measured crystals the enthalpy's mean error was 13% in rev-vdW-DF2, 13% in r²SCAN-D4, 19% in r²SCAN+rVV10 and 11% in PBE0-D4, with biases of +8%, +3%, +17% and +3%. Part of that is the measurements', as two of one compound differ by 13% on average, in the 39 that have several. In rev-vdW-DF2 the change between 92 like pairs was off by 14 kJ/mol (81% of its mean size), with the right sign in 40 of the 53 changes of 10 kJ/mol or more.", "On 29, the kelvins at which a measured pressure is reached were off by 8%, 12%, 8% and 12%, in that order of methods, and the pressures by a mean 1.0, 1.6, 1.0 and 1.7 powers of ten. For the 16 metal-organics, hypothetical packings included, log10 of the calculated pressure over the measured one averaged +1.2, +1.9, +0.1 and +2.4, and 9 M(acac)3's entropies of sublimation were 12 to 20% too high, which r²SCAN+rVV10's high enthalpies offset.", "Hypothetical packings were off by 24% in 25 enthalpies and 15% in 6 temperatures, in rev-vdW-DF2. The worst temperature, ZrBr4's, was off by -44%.", "A second DFT program, our DFT code, repeated 44 early crystals' static energies on the same structures. It differed by a mean 1.5% in r²SCAN+rVV10, but was always lower in rev-vdW-DF2: by 4 to 7% for compounds with carbon, and by up to 18% for halides.", "In small crystals, 680 eV (six tested) or finer grids (five) moved the static energies by 0.6% at most. Another 3 Å on the least vacuum and the mesh's least repeat (eleven) moved them by up to 0.3%, or 2% in SbI3. A larger cell for the vibrations moved six crystals' entropies by up to 1.6%, and their lowest optical modes by up to 7%, but in 39 whose first cell had forces of over 0.04 eV/Å it moved the entropy by up to 6%, and in 17 of those a low mode by 10 to 58%. ", "For a random 30 early molecules of over 35 atoms, a longer search of the gas's shapes, from another seed, gained at most 0.6 kJ/mol (0.3% of the static energy). "], "spin": {"net_unpaired_electrons": "0", "about": "No other spin of the crystal's own molecule was calculated."}, "sublimation": [{"change": "Sn(C6H10NS2)2(C4H9)2, crystal → Sn(C6H10NS2)2(C4H9)2, gas", "static_energy_kJ_per_mol": {"rev-vdW-DF2": 186.4, "r²SCAN-D4": 165.0, "r²SCAN+rVV10": 185.7, "PBE0-D4": 163.8, "range": "22.6 kJ/mol, 13% of their mean size"}, "enthalpy_at_298_K_kJ_per_mol_guessed_as_2RT_less": {"rev-vdW-DF2": 181.5, "r²SCAN-D4": 160.1, "r²SCAN+rVV10": 180.7, "PBE0-D4": 158.9, "range": "22.6 kJ/mol, 13% of their mean size"}}], "parts_of_the_first_static_energy_kJ_per_mol": {"parting_the_rigid_molecules_in_rev-vdW-DF2": 193.2, "their_relaxing_in_the_gas_in_rev-vdW-DF2": -6.8, "the_D4_term_of_r²SCAN-D4": 100.8, "the_D4_term_of_PBE0-D4": 161.3}, "in_rev-vdW-DF2": {"mean_bonds_Å": {"measured": {"Sn–S": 2.53, "Sn–C": 2.147}, "relaxed_crystal": {"Sn–S": 2.582, "Sn–C": 2.176}, "gas": {"Sn–S": 2.582, "Sn–C": 2.188}}, "crystal": {"density_g_per_cm3": 1.42, "short_contacts_between_molecules_Å": {"S···H": 2.71, "C···H": 2.73, "N···N": 3.2}, "space_group": "C2/c", "hall_symbol": "-C 2yc", "cell_Å_and_degrees": [19.835, 6.741, 19.701, 90.0, 100.723, 90.0], "fractional_sites": "Sn 0.5000 0.7546 0.2500; S 0.5351 0.8822 0.1201; S 0.5251 0.4683 0.1713; N 0.5677 0.5574 0.0545; C 0.5454 0.6331 0.1096; C 0.8004 0.8568 0.1838; C 0.5905 0.6814 0.0018; C 0.5853 0.3473 0.0485; C 0.8110 0.6324 0.1818; C 0.6686 0.6687 0.0100; C 0.6633 0.3247 0.0601; C 0.6925 0.4526 0.0082; C 0.8862 0.5726 0.2063; C 0.8961 0.3488 0.2061; H 0.8174 0.9140 0.2367; H 0.7460 0.8984 0.1667; H 0.8308 0.9343 0.1505; H 0.5728 0.8342 0.0066; H 0.5660 0.6235 0.9506; H 0.5620 0.2968 0.9959; H 0.5631 0.2591 0.0855; H 0.7791 0.5577 0.2146; H 0.7932 0.5754 0.1288; H 0.6921 0.7387 0.0595; H 0.6847 0.7553 0.9682; H 0.6759 0.1666 0.0550; H 0.6854 0.3696 0.1136; H 0.7491 0.4451 0.0183; H 0.6750 0.3920 0.9556; H 0.9183 0.6449 0.1730; H 0.9036 0.6319 0.2589; H 0.8859 0.2861 0.1534; H 0.8639 0.2727 0.2379"}, "gas": {"Sn(C6H10NS2)2(C4H9)2": {"search": "The learned potential OrbMol-v2 relaxed 80 shaken starts, with any groups turned, and no other isomer tried. DFT relaxed the shape that it has in the crystal's start, and the potential's lowest. The second ended lower, by 2.9 kJ/mol.", "ligand_atoms_at_bonding_distance": "Sn has 2 C and 2 S", "dipole_D": 2.67, "structure_Å": "Sn -0.390 -0.218 0.711; S -2.111 -2.511 0.099; S 0.515 1.620 2.808; S -0.309 -1.006 -1.746; S 1.306 1.564 -0.070; N -1.797 -3.084 -2.496; N 2.240 3.332 1.689; C -1.454 -2.291 -1.454; C 1.417 2.271 1.522; C 4.478 -1.322 0.429; C -3.200 2.036 -2.757; C -2.864 -4.086 -2.403; C -1.381 -2.832 -3.879; C 3.153 3.822 0.652; C 2.531 3.900 3.009; C 3.002 -1.712 0.435; C -2.461 2.014 -1.421; C -4.101 -3.588 -3.155; C -2.567 -2.292 -4.686; C 4.591 3.423 0.998; C 3.946 3.501 3.438; C -3.758 -3.253 -4.611; C 4.977 3.934 2.390; C 2.324 -1.401 1.771; C -3.051 0.995 -0.445; C 0.827 -1.689 1.779; C -2.277 0.878 0.862; H 4.593 -0.237 0.592; H 4.961 -1.568 -0.530; H 5.033 -1.840 1.228; H -2.779 2.787 -3.443; H -4.269 2.267 -2.620; H -3.132 1.054 -3.253; H -3.075 -4.272 -1.344; H -2.487 -5.020 -2.860; H -1.036 -3.792 -4.305; H -0.537 -2.133 -3.880; H 3.060 4.923 0.618; H 2.843 3.422 -0.320; H 1.773 3.544 3.716; H 2.451 5.000 2.925; H 2.478 -1.178 -0.376; H 2.893 -2.789 0.215; H -1.396 1.783 -1.595; H -2.485 3.017 -0.957; H -4.485 -2.691 -2.638; H -4.891 -4.356 -3.106; H -2.254 -2.133 -5.731; H -2.847 -1.306 -4.275; H 4.665 2.322 0.963; H 5.275 3.821 0.230; H 3.973 2.405 3.570; H 4.170 3.953 4.419; H -4.632 -2.822 -5.124; H -3.503 -4.187 -5.147; H 5.028 5.039 2.368; H 5.981 3.576 2.666; H 2.805 -2.008 2.564; H 2.511 -0.348 2.047; H -4.095 1.287 -0.214; H -3.121 0.007 -0.936; H 0.407 -1.682 2.797; H 0.580 -2.650 1.304; H -2.838 0.324 1.631; H -1.995 1.859 1.274"}}}, "run_times": ["r²SCAN single point on a molecule, to choose its spin, in VASP (65 atoms): 87 s on 16 vCPUs (AMD EPYC).", "rev-vdW-DF2 relaxation of a crystal and its cell in VASP (130 atoms): 2,368 s on 16 vCPUs (AMD EPYC).", "single points on a crystal, up to r²SCAN+rVV10, in VASP (130 atoms): 650 s on 16 vCPUs (AMD EPYC).", "single points on a crystal, up to PBE0, in VASP (130 atoms): 6,841 s on 16 vCPUs (AMD EPYC).", "rev-vdW-DF2 single point on a molecule in its crystal's shape, in VASP (65 atoms): 292 s on 16 vCPUs (AMD EPYC).", "a search of a molecule's shapes, with the learned potential OrbMol-v2 (65 atoms): 368 s on 8 vCPUs (Intel Xeon).", "rev-vdW-DF2 relaxation of a molecule in VASP, 2 runs (65 atoms): 1,231 to 1,544 s each on 16 vCPUs (AMD EPYC).", "single points on a molecule, up to r²SCAN+rVV10, in VASP (65 atoms): 776 s on 16 vCPUs (AMD EPYC).", "single points on a molecule, up to PBE0, in VASP (65 atoms): 1,414 s on 16 vCPUs (AMD EPYC)."]}